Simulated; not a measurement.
{"formula": "Ba10CuZn4W5O30", "space_group": "P-1", "property": "magnetic ground state among collinear orders", "method": {"name": "r²SCAN+U (U = 3 eV on Cu and 3 eV on W)", "program": "dft", "known_error": "It can choose the wrong order, or give one to a crystal that really has none, and on three antiferromagnets of divalent Cu in our tests, r²SCAN with a U made the strongest coupling 1.3 to 1.9 times the measured one. Its competing phases and elements may have used any of our builds. Put on one zero, their energies agreed within 0.13 meV per atom in nine of ten, but about one magnetic run in fifty ended in another state."}, "notes": ["The moments are spins alone, and a site's is that within a sphere whose radius is about 0.4 of its atom's shortest bond.", "A label such as O3 counts that element's sites, in the structure's order.", "The values with spin–orbit coupling rest on a further run, with no atom moved and the spins started along c. All the others leave it out.", "In our tests on ten oxides and oxychlorides of divalent Cu, the gap in r²SCAN with a U missed measured ones by 0.4 eV on average, and was from 1.0 too narrow to 0.4 too wide.", "With a U, an order of the d orbitals can distort a crystal far more than it really does."], "caution": "Some of these results are doubtful; see the notes after them.", "values": {"magnetic_order": "ferromagnetic", "kind_of_order_is_decided_in_this_method": false, "net_moment_μB_per_formula_unit": 1.0, "magnetisation_T": 0.017, "site_moments_μB": {"Cu": 0.75, "O3": 0.04, "O4": 0.06}, "with_spin_orbit": {"sizes_of_spin_moments_μB": {"Cu": 0.74}, "net_spin_moment_μB_per_formula_unit": 1.0}, "without_it_on_the_same_k_points": {"sizes_of_spin_moments_μB": {"Cu": 0.75}, "net_spin_moment_μB_per_formula_unit": 1.0}}, "structure": {"cell": {"a": 5.754, "b": 9.9, "c": 12.817, "alpha": 97.73, "beta": 102.66, "gamma": 105.66}, "sites": [["Ba", "2i", 0.0487, 0.4497, 0.65], ["Ba", "2i", 0.1536, 0.349, 0.9501], ["Ba", "2i", 0.2551, 0.2495, 0.2495], ["Ba", "2i", 0.3506, 0.1498, 0.5502], ["Ba", "2i", 0.4503, 0.0497, 0.8507], ["Cu", "1a", 0, 0, 0], ["Zn", "2i", 0.197, 0.7994, 0.6], ["Zn", "2i", 0.3984, 0.5999, 0.1998], ["W", "1h", 0.5, 0.5, 0.5], ["W", "2i", 0.0993, 0.9002, 0.2996], ["W", "2i", 0.2908, 0.6995, 0.8999], ["O", "2i", 0.0403, 0.4404, 0.147], ["O", "2i", 0.0436, 0.9561, 0.652], ["O", "2i", 0.0517, 0.9479, 0.1569], ["O", "2i", 0.1421, 0.8456, 0.9488], ["O", "2i", 0.1467, 0.8527, 0.4421], ["O", "2i", 0.1723, 0.3591, 0.4531], ["O", "2i", 0.2299, 0.2405, 0.7475], ["O", "2i", 0.2422, 0.7564, 0.2521], ["O", "2i", 0.2425, 0.747, 0.7574], ["O", "2i", 0.3386, 0.652, 0.0424], ["O", "2i", 0.3554, 0.6436, 0.5478], ["O", "2i", 0.3888, 0.1611, 0.0539], ["O", "2i", 0.428, 0.0408, 0.3464], ["O", "2i", 0.4318, 0.5558, 0.8521], ["O", "2i", 0.4536, 0.5475, 0.3574]], "relaxed_in": "r²SCAN+U (U = 3 eV on Cu and 3 eV on W)", "starting_structure": "a calculated one from the Materials Project"}, "ground_state": {"method": "r²SCAN+U", "program": "dft", "energy_above_hull_meV_per_atom": 4}, "notes_on_the_results": {"notes": ["The lowest orders that were compared lie within 1 meV per magnetic atom of each other, so in this method the crystal would order only below about 10 K, if at all, unless other pairs of spins couple more strongly.", "The crystal's relaxation began in space group C2/m with 50 atoms in the primitive cell, and didn't keep that symmetry.", "The magnetic order is undecided, since the lowest states are too close to rank with confidence. One of them has opposed spins and no net moment, and the values are for another.", "This is the lowest state found from nine collinear starts. With the full k-points, and relaxed only where that promised a gain, the best other state, in which the share of Cu–Cu pairs that are opposed is none at 5.75 Å, none at 9.90 Å and all at 12.82 Å, lies within 0.1 meV per Cu of it.", "The electrons with a U may settle in several states, and this is the lowest that a search found in this cell. The orbitals with a U have less symmetry than the starting structure, and the atoms were free to follow."]}}